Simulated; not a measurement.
{"formula": "Sr2MgIr3Sb4", "space_group": "P-4m2", "property": "relaxed structure and formation energy", "method": {"name": "r²SCAN", "program": "our DFT code", "known_error": "On compounds other than oxides and halides in our tests, it missed measured formation enthalpies by 0.06 eV per atom and volumes by 1.6% on average. Its competing phases and elements may have used any of our builds. Put on one zero, their energies agreed within 0.13 meV per atom in nine of ten, but about one magnetic run in fifty ended in another state."}, "notes": ["A learned potential took the relaxation's first steps, and DFT finished it. No distortion of lower symmetry was looked for, except any that an order of spins or orbitals brings, so the crystal may be unstable against one.", "The values with spin–orbit coupling rest on a further run, with no atom moved. All the others leave it out. In our tests on six compounds, our DFT code and VASP differed by 0.01 eV per atom on average in the coupling's effect on the formation energy.", "The hull is built from a list of measured and predicted phases of these elements, in the same method. Most of those were relaxed by a learned potential and then loosely by DFT, which in a few left the potential's cell as it was.", "In our tests the cohesive energies of 22 transition metals missed by 0.4 eV per atom on average, and a compound carries its elements' errors in proportion.", "The states at the Fermi level are averaged over about 0.1 eV.", "A label such as Ir1 counts that element's sites, in the structure's order.", "Our list of phases has no other structure of this formula, so none was compared."], "values": {"formation_energy_eV_per_atom": -0.614, "energy_above_hull_meV_per_atom": 95, "cohesive_energy_eV_per_atom": 4.3, "band_gap_eV": 0.0, "states_at_fermi_level_per_eV_per_atom": 0.47, "unenhanced_sommerfeld_coefficient_mJ_per_K2_per_mol_of_atoms": 1.1, "density_g_per_cm3": 9.07, "volume_Å3_per_atom": 23.13, "magnetic_order": "none", "formation_energy_with_spin_orbit_eV_per_atom": -0.6, "band_gap_with_spin_orbit_eV": 0.0, "states_at_fermi_level_with_spin_orbit_per_eV_per_atom": 0.49, "dimensions_of_bonding": 3, "is_polar": false, "nearest_neighbours_Å": {"Ir–Sb": 2.62, "Mg–Sb": 2.78, "Sr–Sb": 3.48}, "neighbours": {"Sr": "8 Sb (4 at 3.48 and 4 at 3.52 Å), 6 Ir (4 at 3.54 and 2 at 3.62 Å) and 2 Mg at 3.62 Å", "Mg": "4 Sb at 2.78 Å, 4 Ir at 3.25 Å and 4 Sr at 3.62 Å", "Ir1": "4 Sb at 2.78 Å, 4 Mg at 3.25 Å and 4 Sr at 3.62 Å", "Ir2": "5 Sb (4 at 2.62 and 1 at 2.65 Å) and 4 Sr at 3.54 Å", "Sb1 and Sb2": "4 Ir at 2.62 Å, 4 Sb at 3.25 Å and 4 Sr at 3.52 Å", "Sb3": "3 Ir (1 at 2.65 and 2 at 2.78 Å), 2 Mg at 2.78 Å and 4 Sr at 3.48 Å"}, "lowest_mixture_of_other_formulas": [{"formula": "IrSb2", "space_group": "P2_1/c", "share_of_atoms": 0.338, "formation_energy_eV_per_atom": -0.434, "structure_is_from": "the Materials Project"}, {"formula": "MgIr3", "space_group": "Imm2", "share_of_atoms": 0.25, "formation_energy_eV_per_atom": -0.28, "structure_is_by_analogy": true}, {"formula": "Sr5Sb4", "space_group": "Cmce", "share_of_atoms": 0.225, "formation_energy_eV_per_atom": -1.251, "structure_is_by_analogy": true}, {"formula": "Sr2MgSb2", "space_group": "Cmc2_1", "share_of_atoms": 0.188, "formation_energy_eV_per_atom": -1.129, "structure_is_from": "OQMD"}], "energy_above_that_mixture_meV_per_atom": 95}, "structure": {"cell": {"a": 4.603, "c": 10.919}, "sites": [["Sr", "2g", 0, 0.5, 0.2558], ["Mg", "1a", 0, 0, 0], ["Ir", "1b", 0.5, 0.5, 0], ["Ir", "2g", 0, 0.5, 0.6155], ["Sb", "1c", 0.5, 0.5, 0.5], ["Sb", "1d", 0, 0, 0.5], ["Sb", "2g", 0, 0.5, 0.8578]], "relaxed_in": "r²SCAN", "before_relaxation": {"source": "a calculated one from the Alexandria database", "space_group": "P-4m2", "cell": {"a": 4.61, "c": 11.104}, "sites": [["Sr", "2g", 0, 0.5, 0.2534], ["Mg", "1a", 0, 0, 0], ["Ir", "1b", 0.5, 0.5, 0], ["Ir", "2g", 0, 0.5, 0.6171], ["Sb", "1c", 0.5, 0.5, 0.5], ["Sb", "1d", 0, 0, 0.5], ["Sb", "2g", 0, 0.5, 0.8566]]}}, "notes_on_the_results": {"notes": ["The formation energy is relative to fcc Sr (ferromagnetic in r²SCAN, unlike the real metal; the moments lower that metal by about 8 meV per Sr atom), hcp Mg, fcc Ir and rhombohedral Sb.", "No lower state came from starting with parallel or opposed spins."]}, "run_times": {"relaxation_and_ground_state": ["The learned potential PET-MAD, first guess at the structure, which DFT may not use (10 atoms): 13 s on 4 vCPUs (Intel Xeon).", "Our DFT code, r²SCAN single point, 6 runs (10 atoms): from 15 s (144 k-points, light settings) to 31 s (384 k-points) on 4 vCPUs (AMD EPYC), summing to 2.4 min.", "Our DFT code, r²SCAN single point, 3 runs (20 atoms, 72 k-points, spin-polarised, light settings): 15 to 21 s each on 16 vCPUs (AMD EPYC), summing to 57 s.", "Our DFT code, r²SCAN relaxation (10 atoms, 192 k-points, 5 steps): 11 s on 16 vCPUs (AMD EPYC).", "Our DFT code, r²SCAN single point with band energies (10 atoms, 196 k-points, bands at 111 k-points): 16 s on 16 vCPUs (AMD EPYC).", "Our DFT code, r²SCAN single point with density of states (10 atoms, 147 k-points, 1,176-point k-mesh for the density of states): 12 s on 16 vCPUs (AMD EPYC).", "Our DFT code, r²SCAN+SOC single point with density of states (10 atoms, 147 k-points, 1,176-point k-mesh for the density of states): 48 s on 16 vCPUs (AMD EPYC).", "Together these used 49 vCPU-minutes."]}}